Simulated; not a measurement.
{"formula": "CaMg(PO4)F", "space_group": "C2/c", "property": "lattice thermal conductivity", "of": {"temperature_K": 300}, "method": {"name": "the phonons' Boltzmann equation with three-phonon, four-phonon and isotope scattering, and wave-like tunnelling between branches, on forces from r²SCAN", "program": "The DFT code, phono3py 4.13 and FourPhonon 1.3, with our own scripts for the force constants", "known_error": "In our test of r²SCAN near 300 K on 7 crystals with such strongly damped phonons, it was typically a factor of 1.4 from the measured value, and mostly too low."}, "notes": ["The crystal is taken as perfectly ordered, and any mixing of its elements on one kind of site, as in a solid solution, would usually lower the conductivity, and greatly if their masses differ widely.", "The conductivity is a mean over directions, for the perfect lattice as it is at 0 K, whether or not that survives to this temperature.", "The force constants were fitted to the forces in 86 randomly displaced supercells, with Born charges found by perturbation theory with r²SCAN.", "The strongest bonds set the cubic forces' share, which says little of a loosely held atom.", "The carriers' medians are weighted by the heat that each mode carries, and that of the free path needn't be the product of the other two. These medians follow whichever modes still carry the heat, so more scattering can raise them.", "Branches are counted from the lowest at each wavevector.", "The phonons' mesh has 490 wavevectors, and a listed mode's share of the heat is that of all its equivalent wavevectors together. The modes nearest Γ also stand for the longer waves that the mesh misses, so their shares, and those of the lowest frequencies, depend on the mesh. The four-phonon rates are sampled at random, so the lifetime and share of a mode that is scattered mostly that way can be far off.", "Tunnelling between branches is in the conductivity, and is left out of the shares of the heat and of the medians.", "An element's sites are numbered in the order in which the structure lists them.", "Wavevectors q are in the reciprocal axes of the conventional cell.", "The remaining notes are on the crystal's structure and ground state.", "The gap in r²SCAN is typically 20 to 30% too narrow, by our tests."], "caution": "Some of these results are doubtful; see the notes after them.", "structure": {"cell": {"a": 6.517, "b": 8.733, "c": 6.918, "beta": 112.48}, "sites": [["Ca", "4e", 0, 0.337, 0.25], ["Mg", "4a", 0, 0, 0], ["P", "4e", 0, 0.679, 0.25], ["O", "8f", 0.1083, 0.2197, 0.6312], ["O", "8f", 0.1707, 0.4279, 0.9097], ["F", "4e", 0, 0.0838, 0.25]], "relaxed_in": "r²SCAN", "starting_structure": "a calculated one from the Materials Project"}, "values": {"conductivity_W_per_m_K": 2.1, "conductivity_by_axis_W_per_m_K": {"a": 2.1, "b": 2.2, "c": 2.0}, "principal_conductivities_W_per_m_K": [2.0, 2.2, 2.2], "isotopically_pure_conductivity_W_per_m_K": 2.1, "conductivity_in_100_nm_grains_W_per_m_K": 2.0, "conductivity_by_axis_within_one_100_nm_grain_W_per_m_K": {"a": 2.0, "b": 2.1, "c": 1.9}, "frequency_below_which_heat_is_carried_in_100_nm_grains_cm-1": {"50%": 154, "90%": 464}, "percent_of_heat_by_the_lowest_three_branches_in_100_nm_grains": 24, "lattice_thermal_diffusivity_mm2_per_s": 0.84, "isochoric_heat_capacity_MJ_per_m3_K": 2.53, "heat_carriers": {"median_free_path_nm": 1.9, "median_speed_km_per_s": 3.0, "median_lifetime_ps": 0.75, "percent_of_heat_capacity_that_carries_half_the_heat": 3.6}, "frequency_below_which_heat_is_carried_cm-1": {"50%": 137, "90%": 448}, "percent_of_heat_by_frequency_cm-1": {"0 to 100": 39, "100 to 200": 25, "200 to 300": 14, "300 to 400": 8, "400 to 500": 7, "500 to 600": 4, "over 600": 3}, "percent_of_heat_by_branch": {"1": 5, "2": 11, "3": 11, "4": 15, "5": 9, "6": 2, "7 to 48": 46}, "modes_that_carry_the_most_heat": [{"branch": 2, "at": "q = (0, 0, 1/7)", "equivalent_wavevectors": 2, "frequency_cm-1": 31, "speed_km_per_s": 4.5, "lifetime_ps": 18, "percent_of_heat": 3.9}, {"branch": 4, "at": "q = (0, 1/5, 0)", "equivalent_wavevectors": 2, "frequency_cm-1": 68, "speed_km_per_s": 8.7, "lifetime_ps": 3.5, "percent_of_heat": 3.2}, {"branch": 5, "at": "q = (1/7, 1/5, 0)", "equivalent_wavevectors": 4, "frequency_cm-1": 87, "speed_km_per_s": 7.2, "lifetime_ps": 3.0, "percent_of_heat": 3.1}, {"branch": 3, "at": "q = (1/7, 0, −1/7)", "equivalent_wavevectors": 2, "frequency_cm-1": 56, "speed_km_per_s": 6.2, "lifetime_ps": 5.2, "percent_of_heat": 2.3}, {"branch": 1, "at": "q = (1/7, 0, 0)", "equivalent_wavevectors": 2, "frequency_cm-1": 29, "speed_km_per_s": 3.5, "lifetime_ps": 14, "percent_of_heat": 2.0}, {"branch": 4, "at": "q = (0, 0, 1/7)", "equivalent_wavevectors": 2, "frequency_cm-1": 49, "speed_km_per_s": 6.1, "lifetime_ps": 4.1, "percent_of_heat": 1.6}, {"branch": 3, "at": "q = (1/7, 1/5, 0)", "equivalent_wavevectors": 4, "frequency_cm-1": 56, "speed_km_per_s": 5.0, "lifetime_ps": 3.1, "percent_of_heat": 1.5}, {"branch": 4, "at": "q = (1/7, 0, 0)", "equivalent_wavevectors": 2, "frequency_cm-1": 63, "speed_km_per_s": 7.7, "lifetime_ps": 1.9, "percent_of_heat": 1.3}], "heat_capacity_weighted_anharmonic_linewidth_percent_of_frequency": 7.0, "cubic_forces_at_classical_thermal_displacements_percent_of_harmonic": 14, "four_phonon_percent_of_heat_carrying_phonons_scattering": 20, "tunnelling_percent_of_conductivity": 30}, "ground_state": {"method": "r²SCAN", "program": "dft", "energy_above_hull_meV_per_atom": 0, "magnetic_order": "none"}, "notes_on_the_results": {"notes": ["The direction of the lowest principal value lies 16° from c.", "The conductivity would be 23% higher without four-phonon scattering, and 1% lower in the relaxation-time approximation.", "Our own correction for the longest sound waves, which phono3py's mesh samples poorly, gives 8% of the conductivity.", "The grains' walls are taken to scatter every phonon. The conductivity in grains includes 0.65 W/(m K) of tunnelling, which was calculated again with the walls' scattering added to the modes' widths. The values by axis within one grain include tunnelling.", "Tunnelling isn't calculated again for the mean values without four-phonon scattering and with one isotope of each element, but is held at 0.65 W/(m K).", "By the fitted force constants, the lowest optical mode at Γ is 38 cm⁻¹, moving the atoms mostly along c, with 76% of its kinetic energy on Ca and 19% on O (15% on O2); and the lowest mode of the waves that double the cell, at q = (1/2, 1/2, 0), is 48 cm⁻¹, moving the atoms mostly along c, with 81% of its kinetic energy on Ca and 13% on O (11% on O2). Under 40 cm⁻¹ the fit can be off by tens of cm⁻¹, and can hide a weak instability. A mode can be low because its atoms are heavy, so these shares needn't show which atom is held most loosely.", "At 300 K its phonons are strongly damped. Heat then also shifts their frequencies, which is left out, and can change the value by a third or more.", "A separate calculation of its harmonic spectrum, by frozen waves, found no imaginary mode at its own wavevectors."]}, "run_times": {"this_property": ["Drawing of randomly displaced supercells: 2 s on 4 vCPUs (AMD EPYC).", "r²SCAN single point, 70 runs: from 6 s (64 atoms, 6 k-points) to 21 s (80 atoms, 12 k-points) on 16 vCPUs, summing to 12 min.", "r²SCAN single point, 20 runs: from 14 s (64 atoms, 4 k-points) to 21 s (80 atoms, 3 k-points) on 4 vCPUs (AMD EPYC), summing to 6.2 min.", "r²SCAN DFPT permittivity and Born charges with their ground state (16 atoms, 48 k-points, further k-points of its own for the field's response): 10 s on 16 vCPUs (AMD EPYC).", "phono3py and FourPhonon, phonon Boltzmann transport with three-phonon scattering and randomly sampled four-phonon processes, after a fit of force constants to given forces (16 atoms, 490 three-phonon q-points): 7.7 min on 16 vCPUs (AMD EPYC).", "Together these used 5.6 vCPU-hours."]}}